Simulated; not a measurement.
{"formula": "Cs3SbBr2F6", "space_group": "C2/m", "property": "relaxed structure and formation energy", "method": {"name": "r²SCAN", "program": "dft", "known_error": "On oxides and halides in our tests, it missed measured formation enthalpies by 0.07 eV per atom and volumes by 1% on average. Its competing phases and elements may have used any of our builds. Put on one zero, their energies agreed within 0.13 meV per atom in nine of ten, but about one magnetic run in fifty ended in another state."}, "notes": ["A learned potential took the relaxation's first steps, and DFT finished it. No distortion of lower symmetry was looked for, except any that an order of spins or orbitals brings, so the crystal may be unstable against one.", "The values with spin–orbit coupling rest on a further run, with no atom moved. All the others leave it out.", "The hull is built from a list of measured and predicted phases of these elements, in the same method. Most of those were relaxed by a learned potential and then loosely by DFT, which in a few left the potential's cell as it was.", "A label such as Cs1 counts that element's sites, in the structure's order.", "The formation energy is relative to bcc Cs, rhombohedral Sb, solid Br₂ and F₂ molecules.", "Our list of phases has no other structure of this formula, so none was compared.", "The gap of a halide in r²SCAN is typically 25 to 35% too narrow, by our tests."], "values": {"formation_energy_eV_per_atom": -2.478, "energy_above_hull_meV_per_atom": 65, "cohesive_energy_eV_per_atom": 3.52, "band_gap_eV": 3.09, "gap_is_direct": true, "least_direct_gap_eV": 3.09, "density_g_per_cm3": 3.28, "volume_Å3_per_atom": 33.49, "magnetic_order": "none", "formation_energy_with_spin_orbit_eV_per_atom": -2.474, "band_gap_with_spin_orbit_eV": 2.99, "least_direct_gap_with_spin_orbit_eV": 2.99, "dimensions_of_bonding": 3, "is_polar": false, "nearest_neighbours_Å": {"Sb–F": 1.89, "Cs–F": 3.15, "Cs–Br": 3.46}, "neighbours": {"Cs1": "4 F at 3.15 Å and 2 Br at 3.46 Å", "Cs2": "2 F at 3.22 Å (180° apart) and 4 Br at 3.58 Å [CsF₂Br₄ octahedron, angles 79 to 101°]", "Sb": "6 F (4 at 1.89 and 2 at 1.91 Å) [SbF₆ octahedron]", "Br": "5 Cs (1 at 3.46 and 4 at 3.58 Å)", "F1": "1 Sb at 1.91 Å and 2 Cs at 3.22 Å", "F2": "1 Sb at 1.89 Å and 1 Cs at 3.15 Å"}, "lowest_mixture_of_other_formulas": [{"formula": "CsSbF6", "space_group": "R-3", "share_of_atoms": 0.667, "formation_energy_eV_per_atom": -2.802, "structure_is_from": "the Materials Project"}, {"formula": "CsBr", "space_group": "Pm-3m", "share_of_atoms": 0.333, "formation_energy_eV_per_atom": -2.027, "structure_is_from": "the Materials Project"}], "energy_above_that_mixture_meV_per_atom": 65}, "structure": {"cell": {"a": 17.456, "b": 8.321, "c": 5.533, "beta": 90.2}, "sites": [["Cs", "2a", 0, 0, 0], ["Cs", "4f", 0.25, 0.25, 0.5], ["Sb", "2d", 0, 0.5, 0.5], ["Br", "4i", 0.1983, 0, 0.9995], ["F", "4i", 0.3907, 0, 0.5043], ["F", "8j", 0.0013, 0.3362, 0.7372]], "relaxed_in": "r²SCAN", "before_relaxation": {"source": "a calculated one from the Alexandria database", "space_group": "C2/m", "cell": {"a": 17.514, "b": 8.46, "c": 5.504, "beta": 91.76}, "sites": [["Cs", "2a", 0, 0, 0], ["Cs", "4f", 0.25, 0.25, 0.5], ["Sb", "2d", 0, 0.5, 0.5], ["Br", "4i", 0.1974, 0, 0.997], ["F", "4i", 0.3926, 0, 0.5713], ["F", "8j", 0.0191, 0.3364, 0.7361]]}}, "notes_on_the_results": {"notes": ["The crystal's structure is within 0.1 Å of space group Cmmm.", "No moments survive from a start with parallel spins.", "The band gap is direct, at Γ."]}, "run_times": {"relaxation_and_ground_state": ["The learned potential PET-MAD, first guess at the structure, which DFT may not use (12 atoms): 9 s on 4 vCPUs (Intel Xeon).", "r²SCAN single point, 2 runs (12 atoms): 15 s (16 k-points) and 18 s (24 k-points, spin-polarised) on 4 vCPUs (Intel Xeon).", "r²SCAN relaxation, 2 runs (12 atoms, 24 k-points): 18 s (2 steps) and 42 s (10 steps) on 4 vCPUs (Intel Xeon).", "r²SCAN relaxation (12 atoms, 120 k-points, 2 steps): 13 s on 16 vCPUs (Intel Xeon).", "r²SCAN single point with band energies (12 atoms, 24 k-points, bands at 67 k-points): 12 s on 16 vCPUs (Intel Xeon).", "r²SCAN single point with band energies (12 atoms, 24 k-points, bands at 5 k-points): 13 s on 4 vCPUs (Intel Xeon).", "r²SCAN+SOC single point with band energies (12 atoms, 16 k-points, bands at 10 k-points): 14 s on 16 vCPUs (Intel Xeon).", "Together these used 18 vCPU-minutes."]}}